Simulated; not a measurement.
{"material": "amorphous C₇₉B₁₂H₉ at 2.801 g/cm³", "nominal_atomic_percent": {"B": 12.0, "C": 79.0, "H": 9.0}, "how_its_cells_were_made": "Learned potentials (NEPs) cooled 6 melts of about 105 atoms (starting temperature 4000 K) at 8.8 to 140 K/ps, at the stated density. Of several coolings of each, the amorphous one of lowest energy was annealed by the learned potential PET-MAD. The amorphous ones were 6 from NEP89. VASP, in r²SCAN+rVV10 without spin, then relaxed each glass's atoms at 0 K. Springs hindered gas molecules from forming while it was hot. The density is an input. So fast a quench leaves far more dangling bonds than a real film has, and the composition may really crystallise or unmix.", "cell": "Number 6 of 6. One cell's values scatter about the glass's.", "atoms_in_the_cell": {"B": 12, "C": 82, "H": 10}, "structure": {"method": "A learned potential's quench, last relaxed in r²SCAN+rVV10 by our DFT code.", "cubic_cell_side_angstrom": 8.736, "positions_angstrom": {"B": [[3.63, 6.46, 1.14], [5.58, 0.55, 0.31], [0.98, 8.22, 2.17], [1.14, 5.78, 1.29], [3.03, 5.47, 7.77], [3.25, 0.3, 0.43], [2.38, 2.4, 3.85], [4.67, 1.01, 6.91], [6.8, 2.3, 7.37], [3.76, 7.39, 6.51], [3.48, 8.41, 4.93], [6.36, 1.11, 2.92]], "C": [[5.59, 4.3, 7.99], [4.47, 6.72, 2.53], [4.6, 5.05, 5.92], [2.67, 6.98, 7.56], [0.23, 5.5, 3.47], [8.73, 3.59, 1.37], [4.76, 8.43, 6.09], [4.66, 2.58, 2.83], [2.3, 2.77, 7.48], [5.67, 4.95, 6.74], [6.68, 2.17, 5.86], [0.95, 3.99, 6.03], [2.18, 0.45, 5.27], [5.94, 6.72, 4.5], [0.07, 6.8, 7.31], [4.63, 3.17, 8.17], [6.72, 4.6, 2.73], [7.27, 7.06, 2.21], [0.91, 6.47, 4.13], [3.9, 3.54, 0.68], [7.49, 5.58, 0.15], [0.62, 4.13, 3.69], [7.75, 0.63, 3.3], [2.17, 4.09, 4.0], [2.75, 1.35, 1.54], [7.29, 4.52, 4.98], [5.43, 2.31, 5.27], [6.97, 5.31, 6.27], [3.54, 1.58, 2.9], [7.13, 5.98, 5.02], [8.13, 5.45, 7.48], [2.67, 2.77, 1.03], [4.02, 2.14, 6.01], [8.3, 2.86, 7.64], [6.25, 7.87, 8.63], [2.52, 5.34, 1.72], [0.66, 7.79, 3.7], [2.13, 4.74, 5.48], [8.49, 5.06, 1.2], [6.44, 3.95, 3.89], [4.57, 5.92, 4.74], [6.0, 4.22, 1.6], [4.08, 0.26, 3.49], [8.15, 8.09, 2.91], [0.3, 2.66, 0.24], [4.87, 3.44, 1.76], [0.06, 7.58, 8.68], [1.76, 2.83, 8.68], [3.39, 5.01, 0.47], [5.56, 8.71, 3.61], [7.83, 5.62, 2.5], [1.53, 2.6, 6.28], [5.86, 8.16, 5.07], [2.96, 4.9, 3.04], [1.4, 7.07, 6.59], [1.24, 7.28, 0.91], [0.06, 4.22, 7.2], [3.32, 6.82, 5.11], [1.26, 1.0, 1.91], [0.86, 0.12, 4.68], [0.35, 3.19, 2.6], [0.24, 1.96, 6.58], [0.42, 0.61, 7.08], [5.87, 7.25, 2.99], [7.39, 7.11, 0.58], [8.7, 1.26, 4.2], [3.32, 4.57, 6.48], [1.89, 6.24, 5.27], [0.17, 0.27, 8.36], [2.54, 1.91, 5.33], [8.59, 3.72, 4.98], [5.5, 1.79, 8.1], [0.16, 1.25, 0.74], [5.59, 2.77, 3.9], [6.3, 4.74, 0.32], [8.15, 2.22, 5.28], [3.63, 3.17, 7.04], [2.69, 7.55, 0.3], [3.56, 7.76, 3.06], [0.93, 1.93, 3.06], [1.12, 8.5, 6.14], [4.1, 5.55, 3.4]], "H": [[6.12, 1.12, 1.68], [4.53, 0.24, 0.95], [3.4, 0.77, 8.01], [8.08, 7.34, 6.71], [2.26, 3.32, 1.85], [7.95, 1.19, 1.26], [6.84, 8.46, 5.44], [6.53, 7.99, 7.59], [2.51, 7.62, 2.87], [5.39, 7.19, 8.61]]}}, "density": {"method": "It's an input.", "g_per_cm3": 2.8}, "pressure": {"method": "The static pressure at that density, in r²SCAN+rVV10 by our DFT code.", "known_error": "It was within 1.5 GPa of VASP's in 19 films. It depends on the quench, and isn't a prediction of a deposited film's stress.", "gpa": 9.0}, "thermal_conductivity": {"method": "Calculated by the harmonic theory of Allen and Feldman, in r²SCAN+rVV10 without spin, by our plane-wave PAW DFT code. That relaxed the cell's atoms again at its volume, to 0.003 eV/Å, and found its force constants by perturbation theory, at 500 eV and the k-point (¼, ¼, ¼). They were interpolated to 4×4×4 wavevectors. The long-ranged forces of the Born charges are left out in this cell, where the filled and empty levels at that k-point, which may be a defect's, lie within 0.5 eV, and the levels there are smeared by 0.05 eV. A mode's diffusivity sums its couplings to the others by the heat flux, and we gave that sum's delta function a Gaussian's standard deviation of 2.9 meV, which is four spacings of the lower half of the modes. The modes have Bose–Einstein statistics, and the structure is frozen at every temperature. Anharmonicity, the long free paths of sound waves, any electrons' heat and a film's interfaces are left out.", "known_error": "It failed its check, and can read far too low. For 17 films of silicon nitride, silicon and carbon at room temperature, it gave a median 0.7 of the measured value, and 0.4 to 1.0 for eight in ten. It told them apart no better than one constant does. Hydrogenated silicon came out at a third of the measured value, and a bulk diamond-like carbon at under a tenth. Three carbon films read 0.8 to 1.5 at room temperature, and 0.4 to 0.9 at 100 K.", "cautions": ["Some of these results are doubtful; see the notes after them."], "at_300_k_w_per_m_k": 1.94, "along_x_y_and_z_at_300_k_w_per_m_k": [1.74, 2.04, 2.03], "by_temperature_w_per_m_k": {"100 K": 0.409, "150 K": 0.806, "200 K": 1.22, "250 K": 1.61, "300 K": 1.94, "400 K": 2.44, "500 K": 2.78, "600 K": 3.0}, "notes_on_the_results": {"cautions": ["In this cell, halving or doubling the Gaussian changes the value at 300 K by 10%.", "In this cell, halving or doubling the Gaussian changes the value at 100 K by 33%."]}}, "run_times": ["r²SCAN+rVV10 relaxation, perturbation theory and Allen–Feldman sums in our DFT code (104 atoms): 257 s on 16 vCPUs (AMD EPYC)."]}